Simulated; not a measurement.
{"formula": "Y2ScAlS6", "space_group": "R3", "property": "refractive index and optical absorption", "method": {"name": "r²SCAN by independent particles, moved to HSE06's gap, without excitons, local fields, phonons or spin–orbit coupling", "program": "dft", "known_error": "In our tests on 54 crystals with direct gaps over 1.2 eV, it missed the refractive index measured below the gap by 3% on average, while Abbe numbers were about a quarter too high, and absorption near the edge was often only half the measured."}, "notes": ["The onsets share the error of HSE06's gap. In our tests on 150 semiconductors to which it gave 1 to 4 eV, HSE06 missed the measured gap by 0.3 eV on average, and was up to about 1 eV too narrow in ionic ones.", "Coordinates of k are in the reciprocal axes of the conventional cell.", "The remaining notes are on the crystal's structure and ground state.", "The gap in r²SCAN is typically 20 to 30% too narrow, by our tests."], "structure": {"cell": {"a": 6.606, "c": 17.335}, "sites": [["Y", "3a", 0, 0, 0], ["Y", "3a", 0, 0, 0.5003], ["Sc", "3a", 0, 0, 0.205], ["Al", "3a", 0, 0, 0.7044], ["S", "9b", 0.0498, 0.3355, 0.7756], ["S", "9b", 0.0605, 0.705, 0.2804]], "relaxed_in": "r²SCAN", "starting_structure": "a calculated one from the Alexandria database"}, "values": {"refractive_index_at_long_wavelengths": 2.49, "electronic_permittivity": 6.19, "refractive_index_at_589_nm": 2.65, "refractive_index_at_589_nm_by_polarisation": {"across c": 2.65, "along c": 2.64}, "birefringence_at_long_wavelengths": 0.019, "birefringence_at_589_nm": 0.01, "abbe_number": 11, "onset_of_direct_absorption_at_1_per_μm_eV": 3.22, "onset_above_band_gap_eV": 0.34, "onset_of_direct_absorption_at_10_per_μm_eV": 3.44, "direct_absorption_at_589_nm_per_μm": 0, "efficiency_of_an_ideal_solar_cell_0.5_μm_thick_by_direct_absorption_percent": 2.4}, "ground_state": {"method": "r²SCAN", "program": "dft", "energy_above_hull_meV_per_atom": 87, "magnetic_order": "none"}, "notes_on_the_results": {"notes": ["Every transition is moved up by 0.65 eV, which makes the least direct gap 3.18 eV, as in HSE06. The band gap in HSE06 is 2.87 eV, and without phonons nothing is absorbed between the two.", "The transition across r²SCAN's least direct gap, at the zone-boundary point k = (0, 0.5, 1), is weak: its Kane energy 2|p|²/m is 0.13 eV, as a mean over polarisations (0.02 across c and 0.36 along c). The first transition at that point whose mean Kane energy is 1 eV or more lies 1.97 eV higher.", "The polarisations' onsets lie close together: their spread, from where one reaches 1 per μm to where all do, is 0.07 eV.", "Up to 10 eV, the mean ε₂, smoothed by 0.1 eV, has peaks of 8.0 at 4.9 eV, 7.4 at 5.9 eV and 7.6 at 7.1 eV.", "Sunlight (AM1.5G) offers 2.6 mA/cm² above the band gap of 2.87 eV, of which a film 500 nm thick on a mirror, with no reflection at its front, absorbs 1.0 by direct transitions. With only the radiative loss of a perfect absorber with that gap, a film's efficiency would be 2.4%. With so indirect a gap a real film also absorbs with a phonon's help, as silicon does, and could be far more efficient."]}, "run_times": {"this_property": ["HSE06 single point with band energies (10 atoms, 50 k-points, bands at 2 k-points): 18 s on 16 vCPUs (AMD EPYC).", "r²SCAN single point with independent-particle optics, 2 runs (10 atoms, 98 k-points): 16 s (1 k-point for the optics, 35 empty bands) and 2.4 min (57 empty bands, k·p interpolation between the k-points) on 4 vCPUs (AMD EPYC).", "Together these used 15 vCPU-minutes."]}}